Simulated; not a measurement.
{"formula": "BaSr2Mg2In2", "space_group": "R-3m", "property": "relaxed structure and formation energy", "method": {"name": "r²SCAN", "program": "dft", "known_error": "On alloys and other crystals with few anions or none in our tests, it missed measured formation enthalpies by 0.05 eV per atom and volumes by 1.5% on average. Its competing phases and elements may have used any of our builds. Put on one zero, their energies agreed within 0.13 meV per atom in nine of ten, but about one magnetic run in fifty ended in another state."}, "notes": ["A learned potential took the relaxation's first steps, and DFT finished it. No distortion of lower symmetry was looked for, except any that an order of spins or orbitals brings, so the crystal may be unstable against one.", "The hull is built from a list of measured and predicted phases of these elements, in the same method. Most of those were relaxed by a learned potential and then loosely by DFT, which in a few left the potential's cell as it was.", "The states at the Fermi level are averaged over about 0.1 eV.", "Our list of phases has no other structure of this formula, so none was compared."], "values": {"formation_energy_eV_per_atom": -0.353, "energy_above_hull_meV_per_atom": 39, "cohesive_energy_eV_per_atom": 2.33, "band_gap_eV": 0.0, "states_at_fermi_level_per_eV_per_atom": 0.31, "unenhanced_sommerfeld_coefficient_mJ_per_K2_per_mol_of_atoms": 0.74, "density_g_per_cm3": 3.87, "volume_Å3_per_atom": 36.18, "magnetic_order": "none", "dimensions_of_bonding": 3, "is_polar": false, "nearest_neighbours_Å": {"Mg–In": 3.03, "Sr–In": 3.4, "Ba–Mg": 3.84}, "neighbours": {"Ba": "6 Mg at 3.84 Å, 6 In at 3.96 Å and 2 Sr at 4.12 Å", "Sr": "4 In (3 at 3.40 and 1 at 4.00 Å), 3 Mg at 3.49 Å, 3 Sr at 3.88 Å and 1 Ba at 4.12 Å", "Mg": "3 In at 3.03 Å, 3 Sr at 3.49 Å and 3 Ba at 3.84 Å", "In": "3 Mg at 3.03 Å, 4 Sr (3 at 3.40 and 1 at 4.00 Å) and 3 Ba at 3.96 Å"}, "lowest_mixture_of_other_formulas": [{"formula": "SrMgIn", "space_group": "P4/nmm", "share_of_atoms": 0.429, "formation_energy_eV_per_atom": -0.428, "structure_is_by_analogy": true}, {"formula": "Ba2MgIn", "space_group": "Cmcm", "share_of_atoms": 0.286, "formation_energy_eV_per_atom": -0.375, "structure_is_from": "Alexandria"}, {"formula": "Sr2MgIn", "space_group": "Cmcm", "share_of_atoms": 0.286, "formation_energy_eV_per_atom": -0.357, "structure_is_by_analogy": true}], "energy_above_that_mixture_meV_per_atom": 39}, "structure": {"cell": {"a": 5.233, "c": 32.042}, "sites": [["Ba", "3a", 0, 0, 0], ["Sr", "6c", 0, 0, 0.1286], ["Mg", "6c", 0, 0, 0.4072], ["In", "6c", 0, 0, 0.2535]], "relaxed_in": "r²SCAN", "before_relaxation": {"source": "a calculated one from the Alexandria database", "space_group": "R-3m", "cell": {"a": 5.245, "c": 31.984}, "sites": [["Ba", "3a", 0, 0, 0], ["Sr", "6c", 0, 0, 0.1286], ["Mg", "6c", 0, 0, 0.4056], ["In", "6c", 0, 0, 0.2549]]}}, "notes_on_the_results": {"notes": ["The formation energy is relative to bcc Ba, fcc Sr (ferromagnetic in r²SCAN, unlike the real metal; the moments lower that metal by about 8 meV per Sr atom), hcp Mg and tetragonal In.", "No moments survive from a start with parallel spins."]}, "run_times": {"relaxation_and_ground_state": ["The learned potential PET-MAD, first guess at the structure, which DFT may not use (7 atoms): 12 s on 4 vCPUs (AMD EPYC).", "r²SCAN single point, 3 runs (7 atoms): from 12 s (196 k-points, light settings) to 17 s (49 k-points, spin-polarised) on 4 vCPUs (AMD EPYC), summing to 43 s.", "r²SCAN relaxation, 2 runs (7 atoms): 11 s (196 k-points, 7 steps) and 12 s (432 k-points, 4 steps) on 16 vCPUs (AMD EPYC).", "r²SCAN single point with band energies (7 atoms, 242 k-points, bands at 88 k-points): 27 s on 4 vCPUs (AMD EPYC).", "Together these used 12 vCPU-minutes."]}}